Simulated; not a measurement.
{"formula": "Mn3GeN", "space_group": "I4/mcm", "property": "Bader charges", "method": {"name": "r²SCAN, with Bader's analysis of the density", "program": "our DFT code", "known_error": "In our tests on over 100 crystals, our DFT code's and VASP's mean charges of an element differed by 0.01 e in the median, and by about 0.3 e at most, in perchlorates, where our DFT code's match a calculation with all the electrons."}, "notes": ["A Bader charge is not an oxidation state: in a salt it's usually smaller, and in an alloy it also counts how the atoms share the space.", "Our own script averages the atoms' charges, and gives any maximum of the density on a bond between two like atoms of a non-metal or metalloid to those atoms.", "Electrons between the atoms, as in an electride, count as an atom's unless the density has a maximum there.", "The remaining notes are on the crystal's structure and ground state.", "r²SCAN can give a metal moments that are too large, or that the real one lacks, and can choose the wrong order.", "r²SCAN's large moments on Mn made several metals' volumes over 5% too large in our tests."], "structure": {"cell": {"a": 5.534, "c": 8.19}, "sites": [["Mn", "4a", 0, 0, 0.25], ["Mn", "8h", 0.201, 0.701, 0], ["Ge", "4b", 0, 0.5, 0.25], ["N", "4c", 0, 0, 0]], "relaxed_in": "r²SCAN", "starting_structure": "a calculated one from the Materials Project"}, "values": {"mean_charges_e": {"Mn": 0.85, "Ge": -0.91, "N": -1.65}, "mean_basin_volumes_Å3": {"Mn": 10.9, "Ge": 19.9, "N": 10.0}}, "ground_state": {"method": "r²SCAN", "program": "our DFT code", "energy_above_hull_meV_per_atom": 9, "magnetic_order": "ferrimagnetic"}, "notes_on_the_results": {"notes": ["The remaining notes are on the crystal's structure and ground state.", "The crystal lies 9 meV per atom above another structure of this formula, one built by analogy with a form of V₃GeN, in space group Cmcm."]}, "run_times": {"this_property": ["Our DFT code, r²SCAN single point with Bader charges (10 atoms, 9×9×9 k-mesh, spin-polarised): 75 s on 4 vCPUs (AMD EPYC)."]}}